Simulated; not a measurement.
{"formula": "LuNbO4", "space_group": "C2/c", "property": "point defect", "of": {"defect": "W on Nb's site"}, "method": {"name": "r²SCAN supercell at one k-point, searched from several starting structures in PBEsol, relaxed in VASP, given its energies by single points in our DFT code, corrected for its size, and set against HSE06's band edges", "program": "VASP 6.6.1 for the supercells' structures, with our DFT code for their energies, our DFT code for the band edges and the permittivity, and pydefect 0.10.1 for the correction", "known_error": "Twenty donors' levels were 0.15 eV from measured ones on average, but the seven deeper than 0.1 eV were 0.4 off and the worst 1.4; formation energies were 0.5 eV off for Schottky and Frenkel pairs, nearly all in halides, and a like calculation of neutral oxygen vacancies was 0.8 eV off. All those tests but the oxygen vacancies' had VASP's energies for the supercells, and not our DFT code's. The cells weren't relaxed again in our DFT code, which would usually change the energies only slightly. A capture's relaxation and emission peak are more sensitive to that."}, "notes": ["Charges from +1 to −1 were calculated, in a supercell of 60 atoms whose images lie 9.7 Å apart. There, at one mean-value k-point, away from Γ, VASP relaxed nine defect structures with PBEsol, and then, with r²SCAN, the best at each charge that the defect held. A relaxation stops, often at its first step in the second functional, once it is predicted to gain under 4 meV more in the first or 8 meV in the second, and that gain is counted. One that runs out of steps may have up to 50 meV left. The size correction (after Kumagai and Oba) uses a static permittivity of 14 to 30 by axis.", "Where W has a partly filled d or f shell, its levels are less sure, since r²SCAN misplaces such a shell.", "The remaining notes are on the crystal's structure and ground state.", "In a wide-gap oxide of Ti, V, Nb, Ta, Mo or W, the gap in r²SCAN is typically 0 to 15% below the measured edge of absorption, by our tests."], "values": {"host_band_gap_eV": 5.23, "stable_charges": [1, 0, -1], "transition_levels": [{"charges": "+1/0", "above_valence_band_eV": 4.01, "below_conduction_band_eV": 1.21}, {"charges": "0/-1", "above_valence_band_eV": 4.74, "below_conduction_band_eV": 0.49}], "formation_energy_with_fermi_level_at_valence_band_top_eV": {"+1": -3.54, "0": 0.47, "-1": 5.21}, "formation_energy_with_fermi_level_in_mid_gap_eV": -0.93, "growth_for_these_energies": {"favours_the_defect": "most", "chemical_potentials_from_elements_at_0_K_eV": {"W": 0.0, "Nb": -2.63}, "in_equilibrium_with": ["solid WO₂ from the Materials Project", "solid Lu₂WO₆ from the Materials Project"]}, "unpaired_electrons": {"+1": 0, "0": 1, "-1": 2}, "capture_of_a_carrier": {"charge_before": 0, "captures": "hole", "zero_phonon_line_eV": 4.01, "relaxation_energy_eV": null, "mean_phonon_energy_meV": null, "huang_rhys_factor": null, "classical_barrier_to_nonradiative_capture_eV": null, "emission_peak_if_radiative_eV": null, "emission_width_at_300_K_eV": null}}, "structure": {"cell": {"a": 7.014, "b": 10.833, "c": 5.054, "beta": 132.17}, "sites": [["Lu", "4e", 0, 0.1282, 0.25], ["Nb", "4e", 0, 0.6097, 0.25], ["O", "8f", 0.1651, 0.2881, 0.6631], ["O", "8f", 0.2499, 0.0324, 0.793]], "relaxed_in": "r²SCAN", "starting_structure": "a calculated one from the Materials Project"}, "ground_state": {"method": "r²SCAN", "program": "our DFT code", "energy_above_hull_meV_per_atom": 0, "magnetic_order": "none"}, "notes_on_the_results": {"notes": ["Aligned by the mean electrostatic potential, HSE06's valence-band top lies 0.73 eV below r²SCAN's, and its conduction-band bottom 0.45 eV above r²SCAN's, whose gap is 4.04 eV with the supercell's settings. Unless it is said below, a deep level stays put while those edges move, so its depth changes by that edge's shift.", "The formation energies and levels are from single points in our DFT code with r²SCAN, at the same k-point, on the structures that VASP relaxed: the perfect cell's and the defect's at charges of +1, 0 and −1. The elements' energies are our DFT code's too, as the chemical potentials are. The structures, the spins, the orbitals that decide which states count and the relaxation that follows a capture are VASP's. So are r²SCAN's own gap and band edges above, and the energy by which the perfect crystal traps a carrier, which therefore compares only roughly with the energies here.", "At a charge of +1, it has 4 O at 1.80 to 1.86 Å, where Nb had 4 O at 1.86 to 1.92 Å. At a charge of 0, with one unpaired electron and 82% of the atoms' spin on one W, it has 4 O at 1.88 Å, where Nb had 4 O at 1.86 to 1.92 Å. At a charge of −1, with two unpaired electrons and 76% of the atoms' spin on one W, it has 6 O at 1.94 to 2.34 Å, where Nb had 6 O at 1.86 to 2.45 Å.", "At a charge of 0 the defect can capture a hole from the valence-band top, which frees 4.01 eV. The energy that the atoms then give to phonons is too sensitive to the small forces that were left on the initial structure, so it isn't given, and nor is what follows from it. Any error in HSE06's gap passes into these energies. The hole is taken from its band's edge, though by this method it first traps itself in this crystal, by 0.30 eV, which would lower the zero-phonon line by as much.", "O₂ is taken as no richer than at 1000 K and 1 bar, and all else is at 0 K. With the Fermi level less than 3.54 eV above the valence-band top, or less than 0.02 eV below the conduction-band bottom, its energy is below zero, so it would form until it had pushed the Fermi level back.", "By this method, the last electron at a charge of −1 is bound hardly more deeply, if at all, than one that traps itself in the perfect crystal, which gains 0.65 eV with its self-interaction avoided. So it may belong or pass to the host, and that charge may not be stable. Each charge's spin was chosen in PBEsol, at a k-point that splits degenerate levels, so a higher one may be the true one. Only the nearest neighbours are listed, so longer bonds may be left out. In such a compound of Nb, HSE06's gap may be too wide as well as too narrow, and the levels' depths err with it. The edges' error also passes into the formation energies of charged states, and of those with a shallow or localised carrier."]}, "run_times": {"this_property": ["Our DFT code, r²SCAN single point, 5 runs: from 7 s (12 atoms, 75 k-points) to 75 s (60 atoms, 1 k-point, charged cell) on 4 vCPUs, summing to 3.3 min.", "Our DFT code, HSE06 single point with band energies (12 atoms, 45 k-points, bands at 6 k-points): 54 s on 16 vCPUs (AMD EPYC).", "Our DFT code, r²SCAN single point with band energies (12 atoms, 128 k-points, bands at 4 k-points): 8 s on 4 vCPUs (AMD EPYC).", "Our DFT code, r²SCAN DFPT Γ-point phonons, permittivity and Born charges with their ground state (12 atoms, 75 k-points, further k-points of its own for the field's response): 22 s on 16 vCPUs (AMD EPYC).", "pydefect, finite-size charge corrections, 11 runs: 1 to 4 s each on 4 vCPUs, summing to 27 s.", "Its runs, timed or not, include those on the perfect crystal, and any on an element, but not those behind its hull of competing phases."]}}